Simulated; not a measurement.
{"step": "SiH2Cl2* → SiH2Cl* + Cl*", "covered_by": "CH2CHCH2*, 6 in the cell, or 3.8 a nm²", "face": "PtSi(011)", "about": "Part of a network of reactions for the thermal atomic layer deposition of PtSi on itself. The slab was cut from the crystal at rev-vdW-DF2's lattice (a = 5.657, b = 3.626, c = 5.967 Å), and is 8.2 Å thick, with its lowest 50% of atoms held and Si outermost. In rev-vdW-DF2 it had the lowest surface energy of 37 endings of 9 low-index faces that aren't polar, each in its smallest cell, at chemical potentials midway between those of the film's equilibria with its two neighbouring solids. In rev-vdW-DF2's tests of this slab with Cl, CO and an adatom, a finer k-mesh than the energies' moved an energy of adsorption by up to 0.02 eV (1.4%), and more held layers by 0.11 eV (9.7%), where the percentages are of those energies' mean size.", "method": "Plane-wave PAW DFT in our DFT code. rev-vdW-DF2 made the structures and vibrations, from starts that learned potentials proposed, and r²SCAN+rVV10, optB88-vdW and RPBE are single points on those structures. optB88-vdW is close kin to rev-vdW-DF2, so their agreement shows little. RPBE has no dispersion, so it binds large fragments too weakly, to the slab and to each other. A star marks what is adsorbed. Energies are electronic, with no zero-point energy unless they say so. PET-MAD ran with D3 dispersion. The slab is Pt48Si48, with its lowest 48 atoms held, in a cell of 1.58 nm² by 25 Å, with a dipole correction. Its k-mesh is 2×2 shifted for structures and 2×2 shifted for energies, which are extrapolated from a Gaussian smearing of 0.2 eV. Each energy had a search for lower electronic states. rev-vdW-DF2's also tested for a magnet, and the other methods have spin only where it found one. In a bond or a structure the slab's atoms are marked (s) and the layer's (l), and z is from the slab's highest atom under the layer alone. Atoms count as bonded within 1.22 times the sum of their covalent radii plus 0.1 Å, and hollows of different stacking aren't told apart. Wavenumbers are with the slab held still, so by the reduced mass the stretch of a bond to one of its atoms is too low, by up to about half where that atom is much the lighter. The layer is held still too, so the stretch of a heavy atom's bond to one of its light atoms can be several times too low. The layer's copies are spectators, and whatever the equation names is added to them. Every structure has that same count, which stay whole on the slab but are arranged anew, and its energy is taken against the layer alone, as its own search arranged it, which needn't be the lowest way. What is added can squeeze the spectators into the rest of a small cell, which can cost more than on a wide face at this coverage. Only a metal atom that is added, bare or in a complex, may bond to spectators, and not if one of its ligands is their like. Any other bond to one counts as another species, and so as another step. Whether such a layer would form, or last at a process's temperature, isn't tested here. Each reactant and product is at its lowest found, in a cell of its own with the whole layer. But SiH2Cl2* was sought by landing the free molecule, so a lower form may lie behind a barrier. A path may pass through such a form, and the values still count from the given one.", "the_layer_alone_in_rev-vdW-DF2": {"copies_by_their_bonds": {"C to 1 Si": 4, "C to 1 Pt; C to 1 Si (×2)": 2}}, "search": "The learned potential PET-MAD began 18 scans and 40 guesses with the bonds half made, tried tops in 96 further arrangements of the spectators, and refined the lowest. DFT tried 3 of its lowest paths, and a lower one may exist. Moves between sites, of the spectators too, are taken to be faster than the step.", "known_errors": ["Against 15 barriers of small molecules on Ru, Rh, Ir and NiAl, derived from measurements (three are those of functionals that match molecular beams, one of them RPBE), the mean absolute error was 0.41 eV (46% of the mean size) in rev-vdW-DF2, 0.50 (55%) in r²SCAN+rVV10, 0.35 (39%) in optB88-vdW and 0.16 (18%) in RPBE. On average rev-vdW-DF2 put the 7 from the gas 0.56 eV (77%) too low, the 5 splittings on the surface 0.29 eV (31%) too low and the 3 recombinations 0.28 eV (22%) too high. In rev-vdW-DF2, 29 differences between them of over 0.2 eV (0.87 on average) were 58% off, and 86% had the right sign. So rev-vdW-DF2 missed our pass mark (0.2 eV and 25%, with differences under 50% off and 85% right in sign). RPBE met it. Trends between faces are barely tested. No measured case had a halogen, a precursor or a large ligand, or was on Mo or a silicide.", "That check is of clean faces. Among spectators only two values were checked, water's binding among O on Ru and CO's barrier to burning among O on Rh (with 0.44 of a layer, against the measured 0.5), and the mean absolute error was 0.18 eV (20% of the mean size) in rev-vdW-DF2, 0.33 (37%) in r²SCAN+rVV10, 0.18 (21%) in optB88-vdW and 0.27 (30%) in RPBE. These are too few for a pass.", "A lower arrangement may exist. A fragment that is no step's reactant has seldom had such a start.", "Of 161 random states and tops on covered faces, a search twice as long from another seed found one lower by over 0.1 eV for 29 (18%), by 1.12 eV at most, and only a higher one for 25. It found one for 1 of the 2 that had none.", "In 14 random cases with no spin in the narrower cells, VASP's r²SCAN+rVV10 gave the saddles' heights over their two ends within 0.008 eV of this program's on average (1.0% of their mean size), and 0.04 eV at worst."], "outcome": "The top is a saddle that was converged on DFT's forces, with a negative curvature along its mode. DFT relaxations from its two sides gave the structures before and after it. Those could stop at 0.05 eV/Å, so either may be a shelf and no true minimum.", "top_above_the_reactants_eV": {"covered": {"rev-vdW-DF2": 1.13, "r²SCAN+rVV10": 1.29, "optB88-vdW": 1.1, "RPBE": 1.49, "range": "0.39 eV, 31% of their mean size (0.19 eV without RPBE)"}, "clean": {"rev-vdW-DF2": 0.43, "r²SCAN+rVV10": 0.42, "optB88-vdW": 0.52, "RPBE": 0.67}}, "top_above_the_free_molecule_eV": {"covered": {"rev-vdW-DF2": 0.71, "r²SCAN+rVV10": 0.85, "optB88-vdW": 0.52, "RPBE": 1.79, "range": "1.27 eV, 131% of their mean size (0.33 eV without RPBE)", "signs": "agree"}, "clean": {"rev-vdW-DF2": 0.07, "r²SCAN+rVV10": 0.01, "optB88-vdW": 0.06, "RPBE": 0.89}}, "top_above_the_products_eV": {"covered": {"rev-vdW-DF2": 1.84, "r²SCAN+rVV10": 1.99, "optB88-vdW": 1.95, "RPBE": 1.83, "range": "0.16 eV, 8% of their mean size (0.15 eV without RPBE)"}, "clean": {"rev-vdW-DF2": 1.76, "r²SCAN+rVV10": 2.0, "optB88-vdW": 1.79, "RPBE": 2.0}}, "reaction_energy_eV": {"covered": {"rev-vdW-DF2": -0.71, "r²SCAN+rVV10": -0.7, "optB88-vdW": -0.85, "RPBE": -0.34, "range": "0.51 eV, 78% of their mean size (0.15 eV without RPBE)", "signs": "agree"}, "clean": {"rev-vdW-DF2": -1.33, "r²SCAN+rVV10": -1.58, "optB88-vdW": -1.27, "RPBE": -1.34}}, "rise_of_the_top_from_the_clean_face_eV": {"rev-vdW-DF2": 0.64, "r²SCAN+rVV10": 0.83, "optB88-vdW": 0.46, "RPBE": 0.9, "range": "0.44 eV, 62% of their mean size (0.37 eV without RPBE)", "signs": "agree"}, "rates": {"about": "By transition-state theory, at kT/h over the highest in free energy of the top and the two sides, with no tunnelling, diffusion or count of equivalent paths. Where two fragments meet, a constant is per site, and is to be multiplied by both coverages. The adsorbate's atoms vibrate harmonically on a rigid slab, with imaginary modes and those under 50 cm⁻¹ raised to that, which understates the entropy of what is loosely bound. They leave out the layer's own vibrations and the entropy of its arrangements.", "°C": [200, 300, 400], "forward": {"rev-vdW-DF2_zero_point_change_to_the_top_eV": -0.04, "rev-vdW-DF2_prefactor_over_the_top_at_300_°C_per_s": "3.4e+11", "log10_rate_constant_per_s": {"rev-vdW-DF2": [0.0, 2.0, 3.4], "r²SCAN+rVV10": [-1.8, 0.5, 2.2], "optB88-vdW": [0.3, 2.3, 3.7], "RPBE": [-4.0, -1.2, 0.7], "range": [4.3, 3.5, 3.0], "range_without_RPBE": [2.1, 1.8, 1.5]}}, "backward": {"rev-vdW-DF2_zero_point_change_to_the_top_eV": -0.04, "rev-vdW-DF2_prefactor_over_the_top_at_300_°C_per_s": "7.8e+12", "log10_rate_constant_per_s": {"rev-vdW-DF2": [-6.3, -2.9, -0.5], "r²SCAN+rVV10": [-8.0, -4.3, -1.7], "optB88-vdW": [-7.5, -3.9, -1.4], "RPBE": [-6.3, -2.9, -0.5], "range": [1.7, 1.4, 1.2], "range_without_RPBE": [1.7, 1.4, 1.2]}}, "from_the_gas": {"about": "Of an ideal gas that is trapped at every collision, and then either leaves or takes this step, on 15 sites a nm². It assumes a free way to where the path begins, which may be a ready hole in the layer, so the real chance may be orders of magnitude lower.", "collisions_per_site_and_s_at_10_Pa": [8000.0, 7300.0, 6700.0], "log10_chance_per_collision_if_the_way_in_is_free": {"rev-vdW-DF2": [-11.9, -10.4, -9.3], "r²SCAN+rVV10": [-13.3, -11.6, -10.3], "optB88-vdW": [-9.9, -8.8, -7.9], "RPBE": [-23.4, -19.9, -17.4], "range": [13.5, 11.1, 9.5], "range_without_RPBE": [3.4, 2.8, 2.4]}}}, "in_rev-vdW-DF2": {"apart": {"SiH2Cl2*": "it lies clear of the slab", "Cl*": "Cl to 1 Si", "SiH2Cl*": "Si to 1 Pt"}, "along_the_path": {"before": {"eV_against_the_top_on_the_structures_mesh": -0.8, "parting_Cl1–Si2_Å": 2.06, "bonded": "it lies clear of the slab"}, "top": {"eV_against_the_top_on_the_structures_mesh": 0.0, "parting_Cl1–Si2_Å": 2.34, "bonded": "Cl to 1 Si"}, "after": {"eV_against_the_top_on_the_structures_mesh": -1.1, "parting_Cl1–Si2_Å": 3.45, "bonded": "Cl to 1 Si; Si to 1 Pt"}}, "at_the_top": {"bonds_to_the_slab_Å": {"Cl1–Si(s)": [2.37]}, "own_bonds_Å": {"Cl1–Si2": 2.34, "Si2–H3": 1.48, "Si2–H4": 1.48, "Si2–Cl5": 2.09}, "bader_charge_e": -0.22, "bader_charges_e": {"Cl1": -0.69, "Si2": 2.42, "H3": -0.6, "H4": -0.6, "Cl5": -0.74}, "work_function_eV": {"the_layer_alone": 4.15, "with_it": 4.39}, "wavenumbers_cm-1": "177i 38 76 88 108 139 171 233 440 557 679 718 726 2094 2216", "to_the_nearest_spectators_Å": ["H4–H(l) 2.08", "H3–H(l) 2.48", "Cl5–H(l) 2.59"], "structure_Å": "Cl1 0.00 0.00 2.24; Si2 1.43 -1.79 1.73; H3 2.30 -0.80 1.06; H4 0.34 -2.79 1.71; Cl5 2.39 -2.22 3.53; Si(s) -0.10 0.25 -0.11; H(l) 1.01 -4.73 2.04; H(l) 3.45 1.24 1.89; H(l) 4.38 -3.41 2.39"}}, "notes": ["In RPBE the reactant lies above the free molecule at this structure, so barriers and rates from that state mean little there."], "run_times": ["a search for a fragment's layers with the learned potential PET-MAD (208 atoms): 12,442 s on 16 vCPUs (AMD EPYC).", "anneals by molecular dynamics, and relaxations with a learned potential, and not DFT (144 atoms): 141 s on one shared H100.", "relaxations with a learned potential, and not DFT (144 atoms): 2 s on one shared H100.", "rev-vdW-DF2 relaxation of a slab in our DFT code, 5 runs (144 atoms): 464 to 776 s each on 16 vCPUs (AMD EPYC, Intel Xeon).", "rev-vdW-DF2 single point on a slab in our DFT code, with a search for lower electronic states, 4 runs (144 to 149 atoms): 60 to 613 s each on 16 vCPUs (AMD EPYC, Intel Xeon).", "a search for a fragment's poses with the learned potential PET-MAD (101 atoms): 426 s on 16 vCPUs (Intel Xeon).", "a search for a step's saddles with the learned potential PET-MAD, 2 runs (101 to 149 atoms): 1,195 to 3,943 s each on 16 vCPUs (AMD EPYC).", "a search for a fragment's poses among spectators with the learned potential PET-MAD (149 atoms): 1,046 s on 16 vCPUs (Intel Xeon).", "rev-vdW-DF2 search for a saddle and its ends in our DFT code, with the learned potential PET-MAD choosing the steps (149 atoms): 4,153 s on 16 vCPUs (Intel Xeon).", "r²SCAN+rVV10 single point on a slab in our DFT code, with a search for lower electronic states, 2 runs (144 to 149 atoms): 277 to 285 s each on 16 vCPUs (AMD EPYC, Intel Xeon).", "optB88-vdW single point on a slab in our DFT code, with a search for lower electronic states, 2 runs (144 to 149 atoms): 73 to 148 s each on 16 vCPUs (AMD EPYC, Intel Xeon).", "RPBE single point on a slab in our DFT code, with a search for lower electronic states, 2 runs (144 to 149 atoms): 58 to 76 s each on 16 vCPUs (AMD EPYC, Intel Xeon).", "rev-vdW-DF2 force constants of an adsorbate by finite differences in our DFT code (149 atoms): 2,282 s on 16 vCPUs (Intel Xeon)."]}